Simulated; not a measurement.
{"formula": "GdOsRhSi2", "space_group": "I-4m2", "property": "Mössbauer parameters", "of": {"nucleus": "189Os"}, "method": {"name": "r²SCAN", "program": "dft", "known_error": "These runs use the DFT code's usual PAW data, as the ground state did."}, "notes": ["The parameters are for atoms at rest. Velocities are for the γ ray of 36.2 keV. The coupling is eQVzz, for the ground level's tabulated quadrupole moment Q of +860 mb (Stone, IAEA, INDC(NDS)-0833, 2021).", "The hyperfine field rests on the calculated magnetic order, leaves out its orbital and dipolar parts, which can be as large, and isn't given as a value. It has hardly been tested at this nucleus, and may be several times off.", "The isomer shift is against a source of ¹⁸⁹Ir, from the density at the nucleus by a straight line that is fitted to the measured shifts of 5 sites. So few sites, none of them in an alloy, make the known error itself unsure, and three of them are complex ions, which we calculated in salts of our own choice. We haven't compared this nucleus's calculated couplings with measured ones.", "Spin–orbit coupling is left out, which can move the gradients at and beside Gd and Os. In our tests it moved some heavy elements' by next to nothing, and Bi's in Bi₂Se₃ by over half.", "The gradients are those of the magnetic state, whose order, uneven filling of the orbitals or slight distortion can give a site a gradient or an asymmetry that the structure's symmetry forbids.", "The remaining notes are on the crystal's structure and ground state.", "r²SCAN can choose the wrong magnetic order in a metal."], "structure": {"cell": {"a": 4.127, "c": 9.787}, "sites": [["Gd", "2a", 0, 0, 0], ["Os", "2c", 0, 0.5, 0.25], ["Rh", "2d", 0, 0.5, 0.75], ["Si", "4e", 0, 0, 0.3719]], "relaxed_in": "r²SCAN", "starting_structure": "a calculated one from the Open Quantum Materials Database"}, "values": {"sites": {"Os": {"isomer_shift_mm_per_s": 0.07, "quadrupole_coupling_mm_per_s": 3.54, "Vzz_1e21_V_per_m2": 4.96, "asymmetry": 0.0, "Vzz_axis": "along c", "contact_hyperfine_field_T": null}}}, "ground_state": {"method": "r²SCAN", "program": "dft", "energy_above_hull_meV_per_atom": 0, "magnetic_order": "antiferromagnetic"}, "notes_on_the_results": {"notes": ["At Os the calculation gives a contact hyperfine field of size 5.1 T.", "By Löwdin's projections in the DFT code, Os's d orbitals hold 7.25 electrons, and dxy + dx²−y² − (dxz + dyz)/2 − dz² is −0.13, with z along the axis of Vzz. These counts move charge from anions to cations, so they compare only between sites with like neighbours, and to about 0.03 electron. A positive imbalance makes Vzz more positive, but uneven p orbitals, which aren't counted, often outweigh it."]}, "run_times": {"this_property": ["r²SCAN single point with electric field gradients (10 atoms, 2,688 k-points, spin-polarised): 2.8 min on 16 vCPUs (Intel Xeon).", "r²SCAN single point with electric field gradients on a coarser k-mesh as a check (10 atoms, 1,152 k-points, spin-polarised): 42 s on 16 vCPUs (Intel Xeon).", "r²SCAN single point (10 atoms, 576 k-points, spin-polarised): 55 s on 16 vCPUs (AMD EPYC).", "Together these used 70 vCPU-minutes."]}}